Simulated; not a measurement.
{"formula": "RbAg2SbS4", "space_group": "P3_221", "property": "relaxed structure and ground state", "method": {"name": "vdW-DF-cx", "program": "VASP 6.6.1", "in_general": "The crystal is relaxed with density functional theory in VASP, a plane-wave PAW code, using vdW-DF-cx, a nonlocal van der Waals functional, with spin. DFT starts from a learned potential's guess (PET-MAD or PET-OMat) where that lies near the starting structure, and from the starting structure too where the guess goes far. A few collinear magnetic orders are tried wherever a moment survives, and the relaxation keeps the starting symmetry unless such an order lowers it. All this is at 0 K, for perfectly ordered crystals, without zero-point energy, spin–orbit coupling or a Hubbard U. VASP gives the energies, forces and stresses, and our own optimiser moves the atoms and the cell, with the stress corrected for the finite cutoff."}, "structure": {"cell": {"a": 6.598, "c": 16.588}, "sites": [["Rb", "3a", 0.4461, 0, "2/3"], ["Ag", "6c", 0.0963, 0.3887, 0.5708], ["Sb", "3b", 0.2814, 0, "1/6"], ["S", "6c", 0.0201, 0.5002, 0.9496], ["S", "6c", 0.0974, 0.7587, 0.507]], "relaxed_in": "vdW-DF-cx", "starting_structure": "a measured one from the Crystallography Open Database", "before_relaxation": {"space_group": "P3_221", "cell": {"a": 6.63, "c": 16.7}, "sites": [["Rb", "3a", 0.443, 0, "2/3"], ["Ag", "6c", 0.0979, 0.3807, 0.5705], ["Sb", "3b", 0.2782, 0, "1/6"], ["S", "6c", 0.0198, 0.4934, 0.9467], ["S", "6c", 0.0924, 0.7598, 0.5079]]}}, "values": {"volume_Å3_per_atom": 26.06, "density_g_per_cm3": 4.39, "formation_energy_eV_per_atom": -0.381, "band_gap_eV": 0.53, "least_direct_gap_eV": 0.67, "magnetic_order": "none"}, "measured": ["Measured at an unlisted temperature: a = 6.630 Å and c = 16.700 Å (Schimek et al., Journal of Solid State Chemistry, 1996; COD 1509707). The relaxed volume is 1.6% smaller. In the measured cell, the relaxed fractional coordinates put every atom within 0.07 Å of its measured place."], "notes_on_the_results": {"notes": ["Relaxed RbAg₂SbS₄: space group P3_221, 24 atoms in the primitive cell, 26.06 Å³ per atom, 4.39 g/cm³", "Neighbours: Rb has 8 S at 3.34 to 3.46 Å. Ag has 4 S at 2.46 to 2.70 Å [AgS₄, with angles of 91 to 146°]. Sb has 4 S (2 at 2.37 and 2 at 2.38 Å) [SbS₄ tetrahedron]. S1 has 1 Sb at 2.37 Å, 2 Ag at 2.47 and 2.70 Å and 2 Rb at 3.37 and 3.46 Å. S2 has 1 Sb at 2.38 Å, 2 Ag at 2.46 and 2.66 Å and 2 Rb at 3.34 and 3.41 Å. The shortest Ag–Sb distance is 3.75 Å and Rb–Ag 3.85 Å.", "DFT ends in this structure both from the starting structure and from a learned potential's guess.", "Formation energy: −0.381 eV per atom, from bcc Rb (space group Im-3m), fcc Ag (space group Fm-3m), rhombohedral Sb (space group R-3m) and orthorhombic S₈ (space group Fddd).", "Magnetism: no moments survive from a start with parallel spins.", "Band gap (vdW-DF-cx): 0.53 eV, indirect, from A to Γ. At their nearest, the two edges' k-points lie 0.19 Å⁻¹ apart. The least direct gap is 0.67 eV, at a point near k = (0, 0, 0.11). Here k is in the reciprocal axes of the conventional cell."]}, "run_times": {"this_calculation": ["VASP, vdW-DF-cx single point, 5 runs (24 atoms): from 2.4 min (9 k-points, spin-polarised, light settings) to 23 min (72 k-points) on 32 vCPUs, summing to 39 min.", "The learned potential PET-OMat, finite-difference Hessian to precondition DFT's relaxation, 2 runs (24 atoms): 14 s each on 4 vCPUs (AMD EPYC).", "VASP, vdW-DF-cx relaxation, 2 runs (24 atoms, 4 steps): 8.1 min (9 k-points) and 14 min (36 k-points) on 32 vCPUs (AMD EPYC).", "VASP, vdW-DF-cx single point with band energies (24 atoms, 50 k-points, bands at 78 k-points): 23 min on 32 vCPUs (AMD EPYC).", "Together these used 44 vCPU-hours."]}}